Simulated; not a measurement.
{"formula": "ScTi2Mn9", "space_group": "R-3m", "property": "relaxed structure and formation energy", "method": {"name": "r²SCAN", "program": "dft", "known_error": "On magnetic metals in our tests, it missed measured formation enthalpies by 0.08 eV per atom and volumes by 2% on average. Its competing phases and elements may have used any of our builds. Put on one zero, their energies agreed within 0.13 meV per atom in nine of ten, but about one magnetic run in fifty ended in another state."}, "notes": ["A learned potential took the relaxation's first steps, and DFT finished it. No distortion of lower symmetry was looked for, except any that an order of spins or orbitals brings, so the crystal may be unstable against one.", "In our tests the cohesive energies of 22 transition metals missed by 0.4 eV per atom on average, and a compound carries its elements' errors in proportion.", "The states at the Fermi level are averaged over about 0.1 eV.", "A label such as Mn1 counts that element's sites, in the structure's order.", "Our list of phases has no other structure of this formula, so none was compared.", "r²SCAN can give a metal moments that are too large, or that the real one lacks, and can choose the wrong order.", "r²SCAN's large moments on Mn made several metals' volumes over 5% too large in our tests."], "caution": "Some of these results are doubtful; see the notes after them.", "values": {"formation_energy_eV_per_atom": -0.026, "energy_above_hull_meV_per_atom": 83, "cohesive_energy_eV_per_atom": 3.56, "band_gap_eV": 0.0, "states_at_fermi_level_per_eV_per_atom": 0.5, "unenhanced_sommerfeld_coefficient_mJ_per_K2_per_mol_of_atoms": 1.19, "density_g_per_cm3": 5.85, "volume_Å3_per_atom": 15.03, "magnetic_order": "ferrimagnetic", "kind_of_order_is_decided_in_this_method": false, "net_moment_μB_per_formula_unit": 6.62, "dimensions_of_bonding": 3, "is_polar": false, "nearest_neighbours_Å": {"Mn–Mn": 2.39, "Ti–Mn": 2.8, "Sc–Mn": 2.97}, "neighbours": {"Sc": "18 Mn (6 at 2.97 and 12 at 3.31 Å) and 2 Ti at 3.41 Å", "Ti": "12 Mn (3 at 2.80, 6 at 2.89 and 3 at 3.02 Å), 3 Ti at 3.15 Å and 1 Sc at 3.41 Å", "Mn1": "6 Mn at 2.39 Å and 6 Ti at 3.02 Å [icosahedron]", "Mn2": "9 Mn (3 at 2.55, 3 at 2.56 and 3 at 2.97 Å) and 3 Sc at 2.97 Å", "Mn3": "7 Mn at 2.39 to 2.61 Å, 3 Ti (1 at 2.80 and 2 at 2.89 Å) and 2 Sc at 3.31 Å [icosahedron]"}, "lowest_mixture_of_other_formulas": [{"formula": "TiMn2", "space_group": "P6_3/mmc", "share_of_atoms": 0.5, "formation_energy_eV_per_atom": -0.134, "structure_is_from": "the Materials Project"}, {"formula": "Sc6Mn23", "space_group": "Fm-3m", "share_of_atoms": 0.403, "formation_energy_eV_per_atom": -0.104, "structure_is_by_analogy": true}, {"formula": "Mn", "share_of_atoms": 0.097}], "energy_above_that_mixture_meV_per_atom": 83}, "structure": {"cell": {"a": 5.146, "c": 23.602}, "sites": [["Sc", "3a", 0, 0, 0], ["Ti", "6c", 0, 0, 0.1443], ["Mn", "3b", 0, 0, 0.5], ["Mn", "6c", 0, 0, 0.3336], ["Mn", "18h", 0.1643, 0.8357, 0.2452]], "relaxed_in": "r²SCAN", "before_relaxation": {"source": "a calculated one from the Alexandria database", "space_group": "R-3m", "cell": {"a": 4.753, "c": 23.447}, "sites": [["Sc", "3a", 0, 0, 0], ["Ti", "6c", 0, 0, 0.1429], ["Mn", "3b", 0, 0, 0.5], ["Mn", "6c", 0, 0, 0.337], ["Mn", "18h", 0.1613, 0.8387, 0.2481]]}}, "notes_on_the_results": {"notes": ["The hull is built from a list of measured and predicted phases of these elements, in the same method. Most of those were relaxed by a learned potential and then loosely by DFT, which in a few left the potential's cell as it was. Where a further search of such a phase's structure and magnetic order ended lower and lowers the hull, that result counts.", "The formation energy is relative to hcp Sc (ferromagnetic in r²SCAN, unlike the real metal; the moments lower that metal by about 40 meV per Sc atom), ω-Ti (lower in r²SCAN than its usual form) and antiferromagnetic δ-Mn (lower in r²SCAN than its usual form).", "The magnetic order is undecided, since the lowest states are too close to rank with confidence."]}, "run_times": {"relaxation_and_ground_state": ["The learned potential PET-OMat, first guess at the structure, which DFT may not use (12 atoms): 8 s on 4 vCPUs (AMD EPYC).", "r²SCAN single point, 2 runs (12 atoms, spin-polarised): 59 s (256 k-points, light settings) and 3.4 min (64 k-points) on 4 vCPUs (AMD EPYC).", "r²SCAN single point (12 atoms, 256 k-points, spin-polarised, light settings): 1.7 min on 16 vCPUs (AMD EPYC).", "r²SCAN relaxation, 9 runs (spin-polarised): from 11 s (12 atoms, 196 k-points, 4 steps) to 91 s (12 atoms, 196 k-points, 11 steps) on 16 vCPUs (AMD EPYC), summing to 7.5 min.", "r²SCAN single point, 21 runs (12 atoms, 256 k-points, spin-polarised, light settings): 17 to 44 s each on 4 vCPUs (AMD EPYC), summing to 11 min.", "r²SCAN single point, 45 runs (spin-polarised): from 11 s (24 atoms, 128 k-points, light settings) to 80 s (24 atoms, 392 k-points) on 16 vCPUs, summing to 19 min.", "r²SCAN single point, with its SCF unconverged (12 atoms, 256 k-points, spin-polarised, light settings): 3.6 min on 4 vCPUs (AMD EPYC).", "r²SCAN single point with band energies (12 atoms, 784 k-points, bands at 150 k-points, spin-polarised): 34 s on 16 vCPUs (AMD EPYC).", "Together these used 9.0 vCPU-hours."]}}